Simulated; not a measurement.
{"formula": "Mn2Ni9Al", "space_group": "P4/mmm", "property": "magnetocrystalline anisotropy and orbital moments", "method": {"name": "r²SCAN with spin–orbit coupling, in the projected form, by second variation, summed by tetrahedra", "program": "dft", "known_error": "On 20 ferromagnetic metals in our tests, given their measured structures and orders, it had the measured easy direction for 16 and the anisotropy constant within a factor of two for 10, but another order can reverse its sign. r²SCAN has no unique form for spins that can tilt. On 60 random magnets with small cells, in the DFT code but with smearing, older PAW data and coarser k-meshes, the spin–orbit part in its multicollinear form, which we trust less, differed from the projected form's by a median of 21%, and had the other sign for 6. In the projected form, second variation came within 10% of self-consistent runs for 56 of the 58 of those that had both."}, "notes": ["The anisotropy is for 0 K, and includes the dipolar energy. We haven't tested the orbital moments against measurements.", "An element's sites are numbered as they come in the structure.", "The remaining notes are on the crystal's structure and ground state.", "r²SCAN can give a metal moments that are too large, or that the real one lacks, and can choose the wrong order."], "values": {"anisotropy_constant_MJ_per_m3": -0.18, "anisotropy_energy_meV_per_magnetic_atom": -0.015, "easy_plane_at_right_angles_to": "c", "direction_is_clear_of_the_k_point_error": true, "field_that_turns_it_out_of_the_plane_T": 0.44, "spin_magnetisation_T": 1.04, "orbital_moments_μB": {"spins along c": {"Mn": 0.012, "Ni1": 0.018, "Ni2": 0.037, "Ni3": 0.035, "Ni4": 0.028}, "spins along a": {"Mn": 0.012, "Ni1": 0.023, "Ni2": 0.037, "Ni3": 0.036, "Ni4": 0.024}}}, "structure": {"cell": {"a": 3.548, "c": 10.573}, "sites": [["Mn", "2g", 0, 0, 0.3324], ["Ni", "1c", 0.5, 0.5, 0], ["Ni", "2e", 0, 0.5, 0.5], ["Ni", "2h", 0.5, 0.5, 0.3319], ["Ni", "4i", 0, 0.5, 0.165], ["Al", "1a", 0, 0, 0]], "relaxed_in": "r²SCAN", "starting_structure": "a calculated one from the Alexandria database"}, "ground_state": {"method": "r²SCAN", "program": "dft", "energy_above_hull_meV_per_atom": 6, "magnetic_order": "ferromagnetic"}, "notes_on_the_results": {"notes": ["Spin–orbit coupling is added to the collinear state by second variation. In r²SCAN the spin moments within atomic spheres are Mn 3.52, Ni1 0.41, Ni2 0.75, Ni3 0.72, Ni4 0.52, Al −0.05 μB. The magnetic atoms are taken to be those of Mn, Ni2, Ni3 and Ni4.", "The spins lie in the plane at right angles to c. Along c they cost 0.0150 meV per magnetic atom more, so K = −0.181 MJ/m³, to within about 0.017 from the k-points and how they are summed.", "In meV per magnetic atom, the energy along a less that along c is made of −0.0031 from spin–orbit coupling in second variation with smearing, −0.0019 from removing the smearing and −0.0100 from the dipolar fields between the atoms (without a sample's shape). Half the change in each element's spin–orbit energy is Mn +0.0007, Ni −0.0040, Al +0.0000. That splits what two elements cause together equally between them, and would add up to the first part if second order were exact. The shares leave out what removing the smearing adds, so they are at best a rough guide to which element causes the anisotropy.", "Orbital moments are means over a site's atoms, projected on orthogonalised (Löwdin) atomic orbitals, in second variation, and positive where parallel to the atom's spin.", "As a magnet it has no easy axis, and so no magnetic hardness.", "The dipolar part is summed over the spin density of the run without spin–orbit coupling. It leaves out each atom's field on itself, taking an atom to be all the points that lie nearest to it.", "In its projected form, r²SCAN sees the spin density only along the direction that is being tested, so a tilt of the spins away from that direction has no exchange field.", "The finest k-mesh has 2,304 points. The directions' energies are summed on it by tetrahedra, which have no smearing but converge more slowly with the k-mesh. The density, the spin and orbital moments and the elements' shares have a Gaussian smearing of 0.1 eV. The PAW data and the cutoff, of 528 eV, are the defaults of the DFT code."]}, "run_times": {"this_property": ["r²SCAN single point (12 atoms, 288 k-points, spin-polarised): 41 s on 4 vCPUs (Intel Xeon).", "NumPy and SciPy, dipolar sum over the spin density: 8 s on 4 vCPUs (Intel Xeon).", "r²SCAN single point with force-theorem magnetic anisotropy, continued from the converged state (12 atoms, 288 k-points, 2,304-point k-mesh for the non-self-consistent bands, spin-polarised): 9.5 min on 4 vCPUs (Intel Xeon).", "Together these used 41 vCPU-minutes."]}}